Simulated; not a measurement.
{"material": "amorphous SiO₂/largely crystalline HfO₂ with an oxide layer of 50% Ce and 50% W", "family": "dipole layers between amorphous silica and largely crystalline hafnia", "design": {"dopant": "Ce", "codopant": "W", "share": 50}, "added_cations_1e14_per_cm2": {"Ce": 3.63, "W": 3.63}, "method": "Learned potentials made this structure. NEP89 quenched the two films, and PET-MAD relaxed them, and then, with every mass set to 25 u, melted the middle of the stack at 5000 K, held it at 3200 K for 4.5 ps, cooled it to 1400 K in 9 ps and then to 100 K, and relaxed it. r²SCAN at 500 eV (PAW, Γ point, dipole correction) then relaxed it for up to 12 steps, towards 0.12 eV/Å. Atoms tagged 0 stayed where the potentials put them, and those tagged 2 moved as one body. The undoped stacks' and crystalline oxides' values were calculated beforehand in the DFT code, with the same PAW files. A threshold shift is the vacuum step of a blank, which is the same stack with a layer of HfO₂, less this stack's.", "check_against_measurements": "This method missed its check: for six elements, differences between mean shifts were 0.32 V off, where 0.25 was allowed and predicting no change gives 0.44. That supports a large change's direction, and not its size. The other quantities are unchecked. No measured shift was compared for Ce. No measured shift was compared for W.", "limits": "There is no silicon channel, gate metal or fixed charge, and the layer was put at the interface by hand. The potentials have no explicit long-range electrostatics. PET-MAD's energies favour large dipoles more than r²SCAN's do, so it probably exaggerates differences between layers. The slab's free faces can set its gap. The melt's height is fixed by an assumed volume for each oxide, which the added thickness mostly repeats.", "note": "This is one small glass. Its step scatters from glass to glass by 0.6 to 1.2 V, depending on the layer, so only the mean of many is a prediction. A state's shares are as the DFT code divides it among the atoms, and another division would give other shares.", "zero_of_the_shifts": "The blank only adds HfO₂ to HfO₂, which should shift nothing, yet its vacuum step lies 0.26 ± 0.05 V from that of the stack with no layer, for an unknown cause. So the zero of these shifts is unsure by about that much, and those from the blank were mostly more negative than the measured ones.", "threshold_shift_of_all_cells_V": {"mean": -0.465, "standard_error": 0.059, "cells": 124, "mean_from_the_stack_with_no_layer": -0.196}, "r2SCAN": {"vacuum_step_hafnia_less_silica_eV": -0.264, "slab_gap_eV": 0.675, "highest_filled_state_shares": {"O": 0.95, "Si": 0.0, "Hf": 0.05, "W": 0.0, "Ce": 0.0}, "lowest_empty_state_shares": {"O": 0.05, "Si": 0.0, "Hf": 0.0, "W": 0.0, "Ce": 0.95}, "threshold_shift_V": -1.119, "largest_force_left_eV_per_angstrom": 0.12, "dopants": {"Ce": {"effective_coordination_number": 5.13, "oxygen_bond_angstrom": 2.239, "share_of_its_oxygens_on_Si": 0.22, "share_of_its_oxygens_on_Hf": 0.67}, "W": {"effective_coordination_number": 4.58, "oxygen_bond_angstrom": 1.842, "share_of_its_oxygens_on_Si": 0.2, "share_of_its_oxygens_on_Hf": 0.6}}, "Si_O_Si_bridges": 42, "oxygens_on_one_Si": 12, "O_O_bonds": 0}, "structure_from_the_learned_potentials": {"cell_angstrom": [10.5, 10.5, 30.0], "elements": "O O O O O O O O Si O Si O O O Si O Si O O Si O Si O O Si Si Si O O O Si O O O Si O Si O O O Si O O O O O O O O Si Si Si Si O Si O O O O Si O O Si O Si O Si O O O Si Si Hf O O Hf Hf O O O O Hf O O O O O Hf O Hf O O O O Hf O O Hf O Hf O Hf O O O O O O Hf O O O O Hf Hf Hf O Hf O O Hf O O O Hf O Hf O O O Hf Hf O O Hf O Hf O O O Hf O Hf O O O O O O O O O O O O O W W Ce O O Ce O O Ce W Ce W O O O O", "tags": "0010101011011011001010000001111001010101011010001010001011110011101010112121222212122121111211212112121222112222121121221121221221221121111212111111111111111111111111111111", "positions_angstrom": [[5.346, 7.885, 5.538], [6.791, 5.822, 5.939], [7.43, 10.045, 10.223], [0.037, 2.566, 6.754], [5.541, 4.848, 12.21], [3.437, 4.273, 8.173], [7.726, 5.981, 12.95], [1.665, 0.792, 5.786], [2.756, 0.336, 15.364], [6.897, 1.978, 10.312], [1.586, 2.216, 6.548], [7.55, 4.974, 10.265], [3.776, 0.176, 11.484], [2.336, 8.826, 7.284], [7.838, 0.909, 9.528], [1.842, 3.574, 10.073], [7.77, 0.373, 6.387], [4.191, 5.452, 5.915], [7.695, 3.393, 12.378], [1.474, 7.513, 7.761], [5.314, 2.177, 12.338], [8.383, 5.905, 6.208], [7.542, 0.557, 7.982], [5.347, 9.317, 7.735], [9.937, 8.491, 5.998], [5.214, 8.133, 8.849], [2.143, 9.734, 5.923], [1.179, 5.819, 11.607], [5.676, 8.953, 11.967], [4.046, 8.534, 9.911], [10.288, 0.611, 11.206], [5.153, 6.782, 7.934], [8.458, 3.424, 8.074], [2.991, 2.745, 12.235], [2.932, 2.97, 8.988], [3.984, 4.64, 16.152], [5.375, 6.476, 6.337], [8.219, 8.522, 12.024], [8.534, 5.994, 7.833], [3.304, 8.216, 12.52], [9.028, 3.075, 6.576], [7.291, 0.77, 12.813], [10.094, 4.869, 9.506], [8.937, 9.77, 6.088], [9.68, 7.086, 10.529], [9.098, 7.178, 5.462], [3.725, 9.862, 5.482], [1.899, 6.135, 6.981], [9.335, 1.273, 10.043], [8.52, 4.809, 8.944], [6.963, 8.769, 11.009], [2.922, 4.879, 6.742], [5.168, 9.394, 6.106], [10.449, 7.977, 7.453], [9.782, 8.286, 11.568], [0.84, 8.941, 5.219], [6.512, 7.785, 9.804], [1.212, 1.328, 11.013], [9.877, 0.703, 12.784], [1.515, 2.855, 11.509], [6.382, 10.398, 5.673], [2.355, 1.893, 7.935], [4.109, 9.09, 11.457], [4.069, 2.231, 9.881], [6.89, 2.056, 11.948], [8.192, 1.866, 5.879], [4.038, 1.763, 11.438], [2.261, 3.598, 5.95], [1.478, 6.977, 9.293], [8.988, 4.465, 5.724], [0.421, 6.094, 10.183], [7.118, 4.863, 11.879], [3.946, 2.32, 24.356], [5.482, 7.03, 18.462], [2.657, 4.074, 24.726], [4.1, 7.79, 14.403], [1.28, 4.072, 23.256], [0.158, 9.323, 22.959], [7.938, 5.816, 22.765], [7.933, 9.318, 22.764], [1.479, 9.545, 18.748], [3.943, 9.32, 24.356], [1.942, 1.162, 14.236], [5.411, 5.822, 22.958], [5.097, 7.571, 24.777], [6.921, 4.093, 20.785], [2.684, 9.321, 22.773], [0.211, 2.022, 14.281], [8.621, 1.465, 18.639], [8.644, 6.093, 17.73], [0.488, 2.976, 16.069], [7.902, 7.569, 24.717], [4.023, 9.297, 20.315], [6.458, 0.238, 20.918], [1.28, 7.574, 23.258], [4.403, 5.444, 20.065], [2.652, 0.571, 24.727], [1.068, 9.314, 20.587], [6.624, 9.422, 18.865], [3.948, 5.82, 24.354], [9.663, 9.551, 20.179], [6.532, 4.072, 23.251], [1.651, 10.247, 16.365], [10.343, 7.573, 24.781], [5.099, 4.071, 24.778], [2.654, 7.574, 24.729], [4.025, 7.531, 16.502], [9.419, 0.82, 15.408], [9.191, 9.32, 24.348], [2.688, 5.824, 22.772], [0.161, 2.323, 22.96], [5.407, 9.323, 22.961], [1.552, 4.107, 21.102], [9.193, 2.322, 24.349], [7.784, 8.997, 20.467], [0.7, 3.957, 17.741], [5.094, 0.572, 24.78], [2.23, 2.344, 20.376], [7.901, 0.574, 24.713], [10.341, 0.572, 24.777], [6.4, 5.969, 20.074], [6.981, 4.906, 18.289], [7.904, 4.074, 24.726], [6.47, 7.639, 21.182], [6.524, 0.573, 23.248], [7.935, 2.33, 22.765], [5.789, 8.542, 17.104], [0.164, 5.824, 22.964], [10.346, 4.07, 24.779], [1.424, 0.705, 21.139], [1.278, 0.572, 23.256], [9.193, 5.82, 24.351], [6.006, 2.261, 18.128], [0.479, 3.246, 12.66], [6.527, 7.572, 23.247], [2.507, 6.863, 18.669], [2.494, 5.791, 20.505], [1.396, 7.412, 21.108], [0.355, 5.501, 14.273], [2.686, 2.319, 22.774], [3.993, 5.79, 17.828], [5.408, 2.323, 22.96], [7.655, 3.188, 19.148], [8.202, 7.072, 19.437], [9.358, 4.164, 18.598], [0.215, 7.945, 12.829], [3.834, 9.762, 14.844], [3.116, 5.838, 13.614], [3.72, 1.528, 16.086], [6.159, 8.414, 14.875], [6.04, 2.662, 15.359], [4.66, 10.358, 17.829], [0.166, 5.974, 17.353], [8.219, 5.404, 15.661], [5.599, 6.143, 14.567], [0.997, 2.17, 18.82], [7.439, 6.702, 14.721], [5.031, 0.013, 19.684], [8.105, 10.075, 14.301], [7.409, 7.405, 16.722], [8.714, 7.964, 14.518], [10.188, 0.418, 17.761], [10.398, 9.553, 10.804], [2.477, 4.37, 18.708], [4.541, 4.225, 14.12], [1.362, 6.534, 13.396], [1.357, 8.032, 17.065], [5.514, 1.501, 16.569], [4.065, 1.553, 19.979], [9.923, 8.846, 17.206], [6.59, 0.106, 16.199], [1.947, 7.673, 14.819]]}, "structure_after_r2SCAN": {"cell_angstrom": [10.5, 10.5, 30.0], "elements": "O O O O O O O O Si O Si O O O Si O Si O O Si O Si O O Si Si Si O O O Si O O O Si O Si O O O Si O O O O O O O O Si Si Si Si O Si O O O O Si O O Si O Si O Si O O O Si Si Hf O O Hf Hf O O O O Hf O O O O O Hf O Hf O O O O Hf O O Hf O Hf O Hf O O O O O O Hf O O O O Hf Hf Hf O Hf O O Hf O O O Hf O Hf O O O Hf Hf O O Hf O Hf O O O Hf O Hf O O O O O O O O O O O O O W W Ce O O Ce O O Ce W Ce W O O O O", "tags": "0010101011011011001010000001111001010101011010001010001011110011101010112121222212122121111211212112121222112222121121221121221221221121111212111111111111111111111111111111", "positions_angstrom": [[5.346, 7.885, 5.538], [6.791, 5.822, 5.939], [6.758, 10.238, 10.251], [0.037, 2.566, 6.754], [5.456, 4.863, 12.012], [3.437, 4.273, 8.173], [7.672, 6.084, 12.721], [1.665, 0.792, 5.786], [2.785, 0.275, 15.105], [6.937, 2.169, 10.284], [1.586, 2.216, 6.548], [7.512, 4.98, 10.193], [3.742, 0.137, 11.438], [2.336, 8.826, 7.284], [7.637, 0.899, 9.546], [1.826, 3.583, 10.023], [7.77, 0.373, 6.387], [4.191, 5.452, 5.915], [7.595, 3.482, 12.409], [1.474, 7.513, 7.761], [5.278, 2.139, 12.299], [8.383, 5.905, 6.208], [7.542, 0.557, 7.982], [5.347, 9.317, 7.735], [9.937, 8.491, 5.998], [5.214, 8.133, 8.849], [2.143, 9.734, 5.923], [1.161, 5.773, 11.53], [5.525, 8.759, 12.007], [4.003, 8.514, 9.843], [10.286, 0.48, 11.112], [5.153, 6.782, 7.934], [8.458, 3.424, 8.074], [2.929, 2.688, 12.145], [2.932, 2.97, 8.988], [3.964, 4.554, 15.898], [5.375, 6.476, 6.337], [8.213, 8.721, 11.808], [8.534, 5.994, 7.833], [3.089, 8.158, 12.341], [9.028, 3.075, 6.576], [7.339, 0.83, 12.749], [10.093, 4.819, 9.48], [8.937, 9.77, 6.088], [9.618, 7.025, 10.452], [9.098, 7.178, 5.462], [3.725, 9.862, 5.482], [1.899, 6.135, 6.981], [9.159, 0.993, 10.068], [8.52, 4.809, 8.944], [6.81, 8.834, 11.0], [2.922, 4.879, 6.742], [5.168, 9.394, 6.106], [10.449, 7.977, 7.453], [9.756, 8.262, 11.433], [0.84, 8.941, 5.219], [6.525, 7.807, 9.786], [1.128, 1.317, 10.846], [9.921, 0.541, 12.698], [1.456, 2.813, 11.404], [6.382, 10.398, 5.673], [2.355, 1.893, 7.935], [3.99, 9.042, 11.383], [4.074, 2.21, 9.85], [6.872, 2.119, 11.926], [8.192, 1.866, 5.879], [4.011, 1.717, 11.39], [2.261, 3.598, 5.95], [1.461, 6.974, 9.286], [8.988, 4.465, 5.724], [0.396, 6.066, 10.129], [7.046, 4.907, 11.767], [3.794, 2.154, 23.957], [5.478, 6.93, 18.168], [2.505, 3.907, 24.327], [4.15, 7.764, 14.15], [1.129, 3.905, 22.857], [0.006, 9.156, 22.56], [7.786, 5.649, 22.366], [7.781, 9.15, 22.366], [1.37, 9.422, 18.432], [3.791, 9.154, 23.958], [1.93, 1.092, 13.998], [5.26, 5.654, 22.559], [4.945, 7.404, 24.378], [6.754, 3.928, 20.53], [2.533, 9.154, 22.374], [0.229, 1.99, 14.137], [8.56, 1.333, 18.502], [8.562, 5.915, 17.523], [0.574, 3.053, 15.775], [7.751, 7.402, 24.318], [3.958, 9.224, 19.918], [6.361, 0.141, 20.583], [1.128, 7.406, 22.859], [4.313, 5.373, 19.736], [2.5, 0.404, 24.328], [0.973, 9.138, 20.266], [6.592, 9.364, 18.54], [3.796, 5.654, 23.955], [9.584, 9.395, 19.806], [6.38, 3.905, 22.852], [1.708, 10.183, 16.125], [10.191, 7.406, 24.382], [4.947, 3.904, 24.379], [2.503, 7.407, 24.33], [4.024, 7.447, 16.197], [9.434, 0.873, 15.29], [9.039, 9.154, 23.95], [2.536, 5.658, 22.373], [0.009, 2.156, 22.561], [5.255, 9.156, 22.562], [1.423, 3.959, 20.702], [9.041, 2.155, 23.95], [7.698, 8.866, 20.146], [0.646, 3.912, 17.506], [4.942, 0.405, 24.381], [2.143, 2.175, 20.101], [7.749, 0.406, 24.315], [10.19, 0.405, 24.379], [6.31, 5.827, 19.823], [6.898, 4.749, 18.058], [7.752, 3.907, 24.328], [6.311, 7.552, 20.804], [6.372, 0.406, 22.849], [7.783, 2.163, 22.366], [5.78, 8.448, 16.853], [0.012, 5.657, 22.566], [10.194, 3.903, 24.381], [1.274, 0.546, 20.755], [1.126, 0.405, 22.857], [9.041, 5.653, 23.952], [5.982, 2.103, 17.898], [0.394, 3.211, 12.519], [6.375, 7.406, 22.849], [2.474, 6.843, 18.339], [2.386, 5.655, 20.151], [1.23, 7.226, 20.723], [0.416, 5.537, 14.211], [2.534, 2.152, 22.375], [3.957, 5.755, 17.546], [5.257, 2.156, 22.561], [7.588, 3.036, 18.948], [8.136, 6.935, 19.193], [9.281, 4.011, 18.335], [0.131, 7.904, 12.724], [3.882, 9.731, 14.551], [3.13, 5.842, 13.467], [3.755, 1.499, 15.76], [6.179, 8.355, 14.692], [6.084, 2.655, 15.157], [4.631, 10.265, 17.452], [0.079, 5.926, 17.19], [8.203, 5.299, 15.412], [5.624, 6.06, 14.391], [0.961, 2.088, 18.49], [7.425, 6.658, 14.558], [4.971, -0.05, 19.319], [8.224, 10.043, 14.181], [7.429, 7.315, 16.504], [8.702, 7.927, 14.307], [10.146, 0.341, 17.582], [10.52, 9.448, 10.666], [2.421, 4.371, 18.354], [4.509, 4.168, 13.922], [1.376, 6.56, 13.261], [1.284, 7.972, 16.763], [5.538, 1.428, 16.286], [3.972, 1.466, 19.626], [9.858, 8.893, 16.783], [6.667, 0.077, 15.918], [1.967, 7.748, 14.611]]}, "run_times": ["melt and quench of 2 cells with the learned potential PET-MAD, 64 runs (172 atoms): 3,196 to 5,453 s each on 4 vCPUs (AMD EPYC).", "r²SCAN relaxation, 128 runs (172 atoms): 432 to 8,788 s each on 16 vCPUs (AMD EPYC, Intel Xeon).", "HSE06 single point, 4 runs (172 atoms): 599 to 1,943 s each on 16 vCPUs (AMD EPYC, Intel Xeon)."]}